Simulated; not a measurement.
{"formula": "NH6PO4", "space_group": "I-42d", "property": "Seebeck coefficient against doping and temperature", "of": {"carriers": "holes"}, "method": {"name": "Boltzmann equation at a constant relaxation time, on HSE06's bands with spin–orbit coupling, as our own script fitted them to its levels and r²SCAN's", "program": "The DFT code and BoltzTraP2 26.3.1", "known_error": "In our only tests with gaps over 1 eV in r²SCAN, on three oxides and TiCoSb, whose gaps reach 2.2 eV, it fell short of all 14 measured coefficients, typically by a third."}, "notes": ["BoltzTraP2 interpolated the bands from 63 k-points that symmetry leaves distinct, and misses further points near the edges by about 2 meV.", "Each mass is that of one parabolic band with as many holes and the same conductivity or Seebeck coefficient.", "The values without an axis are for grains of all orientations side by side.", "While one sign of carrier conducts, the coefficient depends on how the relaxation time changes with energy, and not on its length. The second set of values has scattering in proportion to the density of states, which in doped crystals missed measurements by more, nearly always falling short, and sometimes had the wrong sign.", "Doping only moves the Fermi level in the static crystal's bands, which is crude at 10²¹ per cm³. Phonon drag and polarons are left out, and whether the crystal can be so doped or so heated isn't calculated.", "The remaining notes are on the crystal's structure and ground state.", "The gap in r²SCAN is typically 20 to 30% too narrow, by our tests."], "caution": "Some of these results are doubtful; see the notes after them.", "values": {"net_doping_per_cm3": [1e+18, 1e+19, 1e+20, 1e+21], "seebeck_coefficient_microvolt_per_K": {"300 K": [802, 604, 406, 214], "600 K": [853, 655, 456, 257], "900 K": [878, 679, 481, 281]}, "seebeck_coefficient_with_scattering_by_density_of_states_microvolt_per_K": {"300 K": [726, 528, 332, 160], "600 K": [829, 631, 433, 239], "900 K": [876, 678, 480, 284]}, "seebeck_coefficient_by_axis_microvolt_per_K": {"a": {"300 K": [804, 606, 408, 215], "600 K": [851, 652, 454, 254], "900 K": [875, 677, 478, 279]}, "c": {"300 K": [794, 596, 399, 209], "600 K": [865, 667, 469, 271], "900 K": [888, 690, 492, 292]}}, "conductivity_over_relaxation_time_1e18_per_ohm_m_s": {"300 K": [0.0029, 0.029, 0.29, 2.6], "600 K": [0.0019, 0.019, 0.19, 1.8], "900 K": [0.0014, 0.014, 0.14, 1.4]}, "conductivity_over_relaxation_time_by_axis_1e18_per_ohm_m_s": {"a": {"300 K": [0.0036, 0.036, 0.35, 3.3], "600 K": [0.0023, 0.023, 0.23, 2.2], "900 K": [0.0017, 0.017, 0.17, 1.6]}, "c": {"300 K": [0.0016, 0.016, 0.15, 1.4], "600 K": [0.0011, 0.011, 0.1, 1.0], "900 K": [0.00084, 0.0084, 0.084, 0.81]}}, "fermi_level_below_the_valence_band_top_eV": {"300 K": [-0.18, -0.12, -0.06, 0.0], "600 K": [-0.42, -0.3, -0.18, -0.06], "900 K": [-0.67, -0.49, -0.32, -0.13]}, "conductivity_mass_in_electron_masses": {"300 K": [9.7, 9.7, 9.8, 11], "600 K": [15, 15, 15, 16], "900 K": [20, 20, 20, 21]}, "seebeck_mass_in_electron_masses": {"300 K": [11, 11, 11, 11], "600 K": [8.1, 8.1, 8.1, 7.8], "900 K": [6.5, 6.5, 6.5, 6.3]}, "highest_power_factor_over_relaxation_time_1e10_W_per_m_K2_s": {"300 K": 12, "600 K": 12, "900 K": 11}, "doping_at_that_power_factor_per_cm3": {"300 K": 1e+21, "600 K": 1e+21, "900 K": 1e+21}, "seebeck_coefficient_at_that_power_factor_microvolt_per_K": {"300 K": 214, "600 K": 257, "900 K": 281}, "gap_of_these_bands_eV": 7.41}, "structure": {"cell": {"a": 7.371, "c": 7.633}, "sites": [["N", "4a", 0, 0, 0], ["H", "8d", 0.3551, 0.25, 0.125], ["H", "16e", 0.0185, 0.6136, 0.3264], ["P", "4b", 0, 0, 0.5], ["O", "16e", 0.0881, 0.6493, 0.8632]], "relaxed_in": "r²SCAN", "starting_structure": "a calculated one from the Materials Project"}, "ground_state": {"method": "r²SCAN", "program": "dft", "energy_above_hull_meV_per_atom": 6, "magnetic_order": "none"}, "notes_on_the_results": {"notes": ["The holes are so heavy that they may hop rather than move in bands, which the calculation assumes.", "The bands are r²SCAN's, corrected by a fit to HSE06's own levels at 42 k-points. Near the edges the fit misses a point that is left out of it by about 2 meV, on average.", "The bands have a gap of 7.41 eV, against a gap of 6.22 eV in r²SCAN with spin–orbit coupling.", "Within 0.3 eV of their top, the valence bands have maxima at a point near k = (0.35, 0.35, 0) (4 valleys, in one spin–orbit branch), at a point near k = (0.33, 0.33, 0) (4 valleys, in one spin–orbit branch, 0.02 eV lower), at the zone-boundary point k = (0.5, 0.5, 0) (2 valleys, 0.05 eV lower) and at Γ (one valley, 0.13 eV lower). Here k is in the reciprocal axes of the conventional cell. Valleys with a barrier of under 15 meV between them count as one. Where the coupling parts the spins, a valley that is named for a point may lie beside it.", "The highest power factor is sought among the dopings of 10¹⁷ to 10²¹ per cm³ that give the coefficient the carriers' own sign, and leave the Fermi level within 0.5 eV of the gap. At 300, 600 and 900 K it is still rising at one of those limits.", "The remaining notes are on the crystal's structure and ground state.", "The crystal lies 6 meV per atom above another structure of this formula, one from the Materials Project in space group Fdd2, made of separate H₂PO₄ and NH₄ groups."]}, "run_times": {"this_property": ["r²SCAN+SOC single point with band energies, 5 runs (24 atoms, 45 k-points): from 6 s (bands at 6 k-points) to 22 s (bands at 52 k-points) on 16 vCPUs (AMD EPYC), summing to 65 s.", "Gaussian-process model of a hybrid's correction to the bands, 3 runs: 1 to 2 s each on 4 vCPUs (AMD EPYC), summing to 4 s.", "HSE06+SOC single point with band energies, 2 runs (24 atoms, 3×3×3 k-mesh, light settings): 1.9 min (bands at 16 k-points) and 2.4 min (bands at 20 k-points) on 16 vCPUs (AMD EPYC).", "BoltzTraP2, band interpolation and Boltzmann transport (24 atoms, 18 bands, 63 irreducible k-points): 8 s on 4 vCPUs (AMD EPYC).", "BoltzTraP2, band interpolation and search for valleys (24 atoms, 18 bands, 63 irreducible k-points): 3 s on 4 vCPUs (AMD EPYC).", "Together these used 87 vCPU-minutes."]}}